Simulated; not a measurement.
{"series": "Substitutes for Si, and its vacancy, at the 30° Shockley partial (C core) in 3C-SiC", "what_changes": "the defect", "about": "These values are gathered from the members' own records, and the series may have further members that aren't given here. A pair of members is compared in the methods that have both. The methods disagree on it if two put it in opposite orders, each by more than any stated margin, and it's otherwise too close to tell if one is within that margin. Signs are counted likewise. A percentage is null where the mean size is within the margin. Agreement between methods doesn't show that they're right.", "quantities": [{"quantity": "the binding energy at the best place found, with the Fermi level at mid-gap unless a note says otherwise, in eV (positive for attraction)", "methods_and_checks": ["Plane-wave PAW DFT, on periodic arrays of dislocations 1 to 4 nm apart. r²SCAN relaxed the structures, and the other methods are single points. This kind of calculation missed its small check against measurements. In Si, r²SCAN binds neutral O 44% and neutral B 90% more strongly than measured, and neutral Au 53% more weakly, though measurements average over sites. A weaker check of sites, mostly against images of nitride alloys, passed with 9 of 10: in eight cases in GaN, AlN and diamond (four from one experiment) r²SCAN puts the solute on the observed side of the core, as its size alone would, and in GaN it picks the dislocation that gathers more Al, but not the one that gathers more Mg. Binding energies in other hosts, and the charge levels, are unchecked."], "members": [{"member": "vacancy", "note": "Its charge is +1 at the core and +2 in the perfect crystal.", "r²SCAN": 2.24, "HSE06": 1.91, "dielectric-dependent r²SCAN hybrid": 2.25}, {"member": "Be", "note": "Its charge is −1 at the core and −1 in the perfect crystal.", "r²SCAN": 0.94, "HSE06": 1.01, "dielectric-dependent r²SCAN hybrid": 1.03}, {"member": "B", "note": "Its charge is −1 at the core and −1 in the perfect crystal.", "r²SCAN": 0.36, "HSE06": 0.34, "dielectric-dependent r²SCAN hybrid": 0.36}, {"member": "C", "r²SCAN": 0.64, "HSE06": 0.66, "dielectric-dependent r²SCAN hybrid": 0.66}, {"member": "N", "note": "Its charge is +1 at the core and +1 in the perfect crystal. The guest has left its site and is bonded to Si, as when it changes places with a neighbour, both at the core and in the perfect crystal.", "r²SCAN": 1.46, "HSE06": 1.49, "dielectric-dependent r²SCAN hybrid": 1.54}, {"member": "Mg", "note": "Its charge is −1 at the core and −1 in the perfect crystal.", "r²SCAN": 1.4, "HSE06": 1.47, "dielectric-dependent r²SCAN hybrid": 1.48}, {"member": "Al", "note": "Its charge is −1 at the core and −1 in the perfect crystal.", "r²SCAN": 0.41, "HSE06": 0.42, "dielectric-dependent r²SCAN hybrid": 0.43}, {"member": "P", "note": "Its charge is +1 at the core and +1 in the perfect crystal.", "r²SCAN": 0.26, "HSE06": 0.27, "dielectric-dependent r²SCAN hybrid": 0.27}, {"member": "Sc", "note": "Its charge is −1 at the core and −1 in the perfect crystal.", "r²SCAN": 1.23, "HSE06": 1.23, "dielectric-dependent r²SCAN hybrid": 1.27}, {"member": "Ti", "r²SCAN": 0.75, "HSE06": 0.75, "dielectric-dependent r²SCAN hybrid": 0.77}, {"member": "V", "note": "Its charge is 0 at the core and +1 in the perfect crystal.", "r²SCAN": 0.57, "HSE06": 0.72, "dielectric-dependent r²SCAN hybrid": 0.79}, {"member": "Cr", "r²SCAN": 0.48, "HSE06": 0.49, "dielectric-dependent r²SCAN hybrid": 0.48}, {"member": "Fe", "note": "Its charge is 0 at the core and −1 in the perfect crystal.", "r²SCAN": 1.32, "HSE06": 1.21, "dielectric-dependent r²SCAN hybrid": 1.14}, {"member": "Ni", "note": "Its charge is 0 at the core and −1 in the perfect crystal.", "r²SCAN": 1.44, "HSE06": 1.33, "dielectric-dependent r²SCAN hybrid": 1.19}, {"member": "Cu", "r²SCAN": 1.59, "HSE06": 1.65, "dielectric-dependent r²SCAN hybrid": 1.56}, {"member": "Ga", "note": "Its charge is −1 at the core and −1 in the perfect crystal.", "r²SCAN": 0.45, "HSE06": 0.46, "dielectric-dependent r²SCAN hybrid": 0.45}, {"member": "Ge", "r²SCAN": 0.26, "HSE06": 0.26, "dielectric-dependent r²SCAN hybrid": 0.25}, {"member": "As", "note": "Its charge is +1 at the core and +1 in the perfect crystal.", "r²SCAN": 0.18, "HSE06": 0.18, "dielectric-dependent r²SCAN hybrid": 0.18}, {"member": "Nb", "note": "Its charge is +1 at the core and +1 in the perfect crystal.", "r²SCAN": 0.94, "HSE06": 0.94, "dielectric-dependent r²SCAN hybrid": 0.96}, {"member": "Mo", "note": "Its charge is 0 at the core and +1 in the perfect crystal. The main value in HSE06 is for another structure at the core, which was relaxed with 2 μB, while r²SCAN's has 0.", "r²SCAN": 1.21, "HSE06": 0.84, "dielectric-dependent r²SCAN hybrid": 1.03}, {"member": "In", "note": "Its charge is −1 at the core and −1 in the perfect crystal.", "r²SCAN": 0.95, "HSE06": 0.94, "dielectric-dependent r²SCAN hybrid": 0.97}, {"member": "Sn", "r²SCAN": 0.77, "HSE06": 0.76, "dielectric-dependent r²SCAN hybrid": 0.77}, {"member": "Ta", "note": "Its charge is +1 at the core and +1 in the perfect crystal.", "r²SCAN": 0.93, "HSE06": 0.95, "dielectric-dependent r²SCAN hybrid": 0.96}, {"member": "W", "note": "Its charge is +1 at the core and +1 in the perfect crystal.", "r²SCAN": 1.48, "HSE06": 1.17, "dielectric-dependent r²SCAN hybrid": 1.45}], "agreement": {"margin": 0.03, "all methods": {"on_each_member's_sign": {"agree": 24, "disagree": 0}, "on_each_pair's_order": {"agree": 247, "disagree": 12, "too_close_to_tell": 17}}, "HSE06 against r²SCAN": {"on_each_member's_sign": {"agree": 24, "disagree": 0}, "on_each_pair's_order": {"agree": 251, "disagree": 10, "too_close_to_tell": 15}, "mean_difference": -0.0338, "mean_absolute_difference_as_percent_of_the_mean_size": 7.8, "mean_absolute_difference_in_changes_between_members_as_percent_of_their_mean_size": 20.4}, "dielectric-dependent r²SCAN hybrid against r²SCAN": {"on_each_member's_sign": {"agree": 24, "disagree": 0}, "on_each_pair's_order": {"agree": 254, "disagree": 4, "too_close_to_tell": 18}, "mean_difference": -0.000833, "mean_absolute_difference_as_percent_of_the_mean_size": 6.0, "mean_absolute_difference_in_changes_between_members_as_percent_of_their_mean_size": 15.4}}}]}